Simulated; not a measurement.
{"formula": "LiLaMg11", "space_group": "C2/m", "property": "Bader charges", "method": {"name": "r²SCAN, with Bader's analysis of the density", "program": "our DFT code", "known_error": "In our tests on over 100 crystals, our DFT code's and VASP's mean charges of an element differed by 0.01 e in the median, and by about 0.3 e at most, in perchlorates, where our DFT code's match a calculation with all the electrons."}, "notes": ["A Bader charge is not an oxidation state: in a salt it's usually smaller, and in an alloy it also counts how the atoms share the space.", "Our own script averages the atoms' charges, and gives any maximum of the density on a bond between two like atoms of a non-metal or metalloid to those atoms.", "Electrons between the atoms, as in an electride, count as an atom's unless the density has a maximum there."], "caution": "Some of these results are doubtful; see the notes after them.", "values": {"mean_charges_e": {"Li": 0.83, "La": 1.09, "Mg": null}, "mean_basin_volumes_Å3": {"Li": 4.0, "La": 30.6, "Mg": 20.2}, "electrons_outside_the_atoms_per_formula_unit": null}, "structure": {"cell": {"a": 5.787, "b": 14.614, "c": 7.838, "beta": 110.96}, "sites": [["Li", "2a", 0, 0, 0], ["La", "2d", 0, 0.5, 0.5], ["Mg", "2b", 0, 0.5, 0], ["Mg", "4f", 0.25, 0.25, 0.5], ["Mg", "8j", 0.1026, 0.1062, 0.7181], ["Mg", "8j", 0.1765, 0.3244, 0.8544]], "relaxed_in": "r²SCAN", "starting_structure": "a calculated one from the Alexandria database"}, "ground_state": {"method": "r²SCAN", "program": "our DFT code", "energy_above_hull_meV_per_atom": 9, "magnetic_order": "none"}, "notes_on_the_results": {"notes": ["The density has maxima away from the nuclei, whose 5.35 electrons per formula unit belong to no atom.", "Some are so faint that a small change of the density could remove them. Mg has +0.31 e with them and about −0.17 without, so its charge is not settled.", "The basins leave out 17% of the cell, where the density is under 0.001 electrons per bohr³ or belongs to no atom."]}, "run_times": {"this_property": ["Our DFT code, r²SCAN single point with Bader charges (13 atoms, 375 k-points): 25 s on 16 vCPUs (Intel Xeon)."]}}